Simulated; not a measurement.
{"formula": "TlHg2TcF6", "space_group": "P2_1/m", "property": "electric field gradients and quadrupole couplings", "method": {"name": "r²SCAN+rVV10", "program": "dft", "known_error": "These runs use the DFT code's usual PAW data, as the ground state did."}, "notes": ["The gradients are for atoms at rest. Vzz is the tensor's principal value of largest size. A coupling is the size of eQVzz/h, for the isotope's tabulated quadrupole moment Q (Stone, IAEA, INDC(NDS)-0833, 2021). A site's number counts its element's sites in the structure's order.", "Spin–orbit coupling is left out, which can move the gradients at and beside Tl and Hg. In our tests it moved some heavy elements' by next to nothing, and Bi's in Bi₂Se₃ by over half.", "We haven't compared a gradient at Tl and Hg with measurement, so the known error doesn't cover it.", "The gradients are those of the magnetic state, whose order, uneven filling of the orbitals or slight distortion can give a site a gradient or an asymmetry that the structure's symmetry forbids. Where it makes a site's atoms differ, the largest is given. An NQR line leaves out the hyperfine field of that order, which would split it.", "The remaining notes are on the crystal's structure and ground state.", "Without a U, the gap in r²SCAN+rVV10 of a compound with moments on an open d shell can be several times too narrow.", "r²SCAN+rVV10 can choose the wrong magnetic order, or give one to a crystal that really has none."], "caution": "Some of these results are doubtful; see the notes after them.", "structure": {"cell": {"a": 5.209, "b": 9.161, "c": 8.227, "beta": 91.62}, "sites": [["Tl", "2e", 0.2456, 0.25, 0.2904], ["Hg", "4f", 0.2468, 0.0279, 0.9601], ["Tc", "2e", 0.7116, 0.25, 0.6725], ["F", "2e", 0.0327, 0.25, 0.7975], ["F", "2e", 0.376, 0.25, 0.567], ["F", "2e", 0.5472, 0.25, 0.8836], ["F", "2e", 0.8509, 0.25, 0.4557], ["F", "4f", 0.2894, 0.5387, 0.3239]], "relaxed_in": "r²SCAN+rVV10", "starting_structure": "a calculated one from the Alexandria database"}, "values": {"sites": {"Tl": {"Vzz_1e21_V_per_m2": -19.0, "asymmetry": 0.29}, "Hg": {"Vzz_1e21_V_per_m2": -23.3, "asymmetry": 0.9, "Vzz_axis": "along a", "isotope": "201Hg", "quadrupole_coupling_size_MHz": 218, "highest_NQR_line_MHz": 123}, "Tc": {"Vzz_1e21_V_per_m2": 3.3, "asymmetry": 0.12, "isotope": "99Tc", "quadrupole_coupling_size_MHz": 10.3, "highest_NQR_line_MHz": 1.71}, "F1": {"Vzz_1e21_V_per_m2": 10.0, "asymmetry": 0.44}, "F2": {"Vzz_1e21_V_per_m2": 11.1, "asymmetry": 0.2}, "F3": {"Vzz_1e21_V_per_m2": 9.62, "asymmetry": 0.27}, "F4": {"Vzz_1e21_V_per_m2": 11.6, "asymmetry": 0.16}, "F5": {"Vzz_1e21_V_per_m2": 11.1, "asymmetry": 0.08}}}, "ground_state": {"method": "r²SCAN+rVV10", "program": "dft", "energy_above_hull_meV_per_atom": 67, "magnetic_order": "antiferromagnetic"}, "notes_on_the_results": {"notes": ["Where the asymmetry is near 1, Vzz's sign and axis say little.", "The remaining notes are on the crystal's structure and ground state.", "The crystal's relaxation began in space group Pmmn with 20 atoms in the primitive cell, and didn't keep that symmetry.", "The ground state's band edges weren't searched for again with spin–orbit coupling, so its gap with that may be too wide."]}, "run_times": {"this_property": ["r²SCAN+rVV10 single point with electric field gradients (40 atoms, 120 k-points, spin-polarised): 5.7 min on 16 vCPUs (Intel Xeon)."]}}